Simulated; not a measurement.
{"formula": "ZrGeO4", "space_group": "I4_1/amd", "property": "electronic permittivity and Born charges", "method": {"name": "HSE06 perturbation theory, with the ions held, on the structure from r²SCAN", "program": "dft", "known_error": "In our tests of HSE06 on 19 crystals without moments, the electronic permittivity was typically 2% from the measured one, and at worst 35% too low."}, "notes": ["The indices and the reflectance, at normal incidence, hold well below the gap and above the vibrations, and the polarisability is by Clausius and Mossotti's relation. A single permittivity is a mean over directions, and the single index and the reflectance follow from the mean electronic permittivity. The principal indices are listed lowest first, and the birefringence is their spread.", "Tensors have x along a and y in the plane of a and b, and a Born tensor is that of the atom at its site's listed position, with a row for each direction of the field.", "The structure's stability wasn't tested in HSE06.", "The remaining notes are on the crystal's structure and ground state.", "The gap in r²SCAN is typically 20 to 30% too narrow, by our tests."], "caution": "The crystal's structure or ground state is in some doubt; see the notes after the results.", "structure": {"origin_choice": 2, "cell": {"a": 6.712, "c": 6.276}, "sites": [["Zr", "4a", 0, 0.75, 0.125], ["Ge", "4b", 0, 0.25, 0.375], ["O", "16h", 0, 0.0626, 0.1828]], "relaxed_in": "r²SCAN", "starting_structure": "a calculated one from the Open Quantum Materials Database"}, "values": {"electronic_permittivity": 3.91, "refractive_index": 1.98, "principal_refractive_indices": [1.947, 1.947, 2.037], "birefringence": 0.09, "reflectance_below_the_gap": 0.108, "electronic_polarisability_Å3_per_formula_unit": 8.31, "electronic_permittivity_tensor": [[3.79, 0, 0], [0, 3.79, 0], [0, 0, 4.15]], "born_charges_e": [{"site": "Zr", "mean": 5.33, "tensor": [[5.59, 0, 0], [0, 5.59, 0], [0, 0, 4.79]]}, {"site": "Ge", "mean": 3.61, "tensor": [[3.27, 0, 0], [0, 3.27, 0], [0, 0, 4.29]]}, {"site": "O", "mean": -2.23, "tensor": [[-1.18, 0, 0], [0, -3.25, -0.37], [0, -0.21, -2.27]]}]}, "ground_state": {"method": "r²SCAN", "program": "dft", "energy_above_hull_meV_per_atom": 20, "magnetic_order": "none"}, "notes_on_the_results": {"notes": ["The remaining notes are on the crystal's structure and ground state.", "The crystal lies 20 meV per atom above another structure of this formula, a measured one (COD 1542115) in space group I4_1/a."]}, "run_times": {"this_property": ["HSE06 single point (12 atoms, 3×3×3 k-mesh): 9 s on 16 vCPUs (AMD EPYC).", "HSE06 DFPT permittivity and Born charges with their ground state (12 atoms, 3×3×3 k-mesh): 74 s on 16 vCPUs (AMD EPYC).", "Together these used 22 vCPU-minutes."]}}